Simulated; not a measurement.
{"formula": "Ni8RhPt2", "space_group": "C2/m", "property": "Bader charges", "method": {"name": "r²SCAN, with Bader's analysis of the density", "program": "our DFT code", "known_error": "In our tests on over 100 crystals, our DFT code's and VASP's mean charges of an element differed by 0.01 e in the median, and by about 0.3 e at most, in perchlorates, where our DFT code's match a calculation with all the electrons."}, "notes": ["Sites are numbered by element in the order of the structure's list, and are given only where an element's atoms differ by 0.05 e or more.", "A Bader charge is not an oxidation state: in a salt it's usually smaller, and in an alloy it also counts how the atoms share the space.", "Our own script averages the atoms' charges, and gives any maximum of the density on a bond between two like atoms of a non-metal or metalloid to those atoms.", "Electrons between the atoms, as in an electride, count as an atom's unless the density has a maximum there.", "The values leave out spin–orbit coupling.", "The remaining notes are on the crystal's structure and ground state.", "The magnetic orders were compared without spin–orbit coupling, which is strong on Rh, and can change which is lowest.", "r²SCAN can give a metal moments that are too large, or that the real one lacks, and can choose the wrong order."], "values": {"mean_charges_e": {"Ni": 0.18, "Rh": -0.31, "Pt": -0.56}, "charges_of_unlike_sites_e": {"Ni1": 0.18, "Ni2": 0.21, "Ni3": 0.2, "Ni4": 0.12}, "mean_basin_volumes_Å3": {"Ni": 10.4, "Rh": 14.6, "Pt": 16.3}}, "structure": {"cell": {"a": 13.017, "b": 3.636, "c": 5.729, "beta": 105.62}, "sites": [["Ni", "4i", 0.0862, 0, 0.4533], ["Ni", "4i", 0.1791, 0, 0.9104], ["Ni", "4i", 0.3656, 0, 0.8243], ["Ni", "4i", 0.4581, 0, 0.2749], ["Rh", "2a", 0, 0, 0], ["Pt", "4i", 0.2767, 0, 0.3554]], "relaxed_in": "r²SCAN", "starting_structure": "a calculated one from the Alexandria database"}, "ground_state": {"method": "r²SCAN", "program": "our DFT code", "energy_above_hull_meV_per_atom": 18, "magnetic_order": "ferromagnetic"}, "run_times": {"this_property": ["Our DFT code, r²SCAN single point with Bader charges (11 atoms, 768 k-points, spin-polarised): 2.4 min on 16 vCPUs (Intel Xeon)."]}}